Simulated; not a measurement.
{"formula": "Ca2SnO4", "space_group": "Pccn", "property": "Bader charges", "method": {"name": "r²SCAN, with Bader's analysis of the density", "program": "our DFT code", "known_error": "In our tests on over 100 crystals, our DFT code's and VASP's mean charges of an element differed by 0.01 e in the median, and by about 0.3 e at most, in perchlorates, where our DFT code's match a calculation with all the electrons."}, "notes": ["A Bader charge is not an oxidation state: in a salt it's usually smaller, and in an alloy it also counts how the atoms share the space.", "Our own script averages the atoms' charges, and gives any maximum of the density on a bond between two like atoms of a non-metal or metalloid to those atoms.", "The values leave out spin–orbit coupling.", "The remaining notes are on the crystal's structure and ground state.", "The gap in r²SCAN is typically 20 to 30% too narrow, by our tests."], "structure": {"cell": {"a": 5.702, "b": 5.728, "c": 11.631}, "sites": [["Ca", "8e", 0.0282, 0.0189, 0.3499], ["Sn", "4a", 0, 0, 0], ["O", "4c", 0.25, 0.25, 0.0458], ["O", "4d", 0.25, 0.75, 0.4855], ["O", "8e", 0.0504, 0.0766, 0.8307]], "relaxed_in": "r²SCAN", "starting_structure": "a guess, made by putting other elements into another crystal's structure, and relaxing or resizing it with learned potentials"}, "values": {"mean_charges_e": {"Ca": 1.59, "Sn": 2.55, "O": -1.43}, "mean_basin_volumes_Å3": {"Ca": 12.4, "Sn": 9.5, "O": 15.2}}, "ground_state": {"method": "r²SCAN", "program": "our DFT code", "energy_above_hull_meV_per_atom": 74, "magnetic_order": "none"}, "notes_on_the_results": {"notes": ["The remaining notes are on the crystal's structure and ground state.", "The crystal lies 74 meV per atom above another structure of this formula, a measured one (COD 1529022) in space group Pbam."]}, "run_times": {"this_property": ["Our DFT code, r²SCAN single point with Bader charges (28 atoms, 100 k-points): 14 s on 16 vCPUs (AMD EPYC)."]}}